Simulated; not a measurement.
{"formula": "Mo0.65Ru0.35S2", "space_group": "R3m", "property": "random alloy", "of": {"alloy": "Mo1-xRuxS2", "x": 0.35}, "method": {"name": "r²SCAN+rVV10 on a special quasirandom cell of 60 atoms, at 0 K and without the entropy of mixing; the gap is HSE06's without spin–orbit coupling, from that cell's highest filled level to its lowest empty one", "program": "The DFT code, and icet 4.0 for the arrangement", "known_error": "We have no test on such magnets, and in our tests on 44 magnetic insulators of 3d metals HSE06 missed the measured gap by 0.7 eV on average."}, "notes": ["The gap is that of one small arrangement, whose outermost levels may lie on a few atoms, so it can differ in a larger cell.", "Without a U, r²SCAN's gap in a compound with moments on an open d shell can be several times too narrow, or missing.", "HSE06 can hold up the moments of an open d shell, and open a false gap in a compound that is really a metal, or make a real gap far too wide.", "The distances are means over each shared site's 6 nearest atoms.", "The formation energy is relative to bcc Mo, hcp Ru and orthorhombic S₈."], "caution": "Some of these results are doubtful; see the notes after them.", "values": {"band_gap_eV": 0.59, "mixing_energy_meV_per_atom": 5.4, "interaction_parameter_eV_per_shared_site": 0.071, "formation_energy_eV_per_atom": -0.714, "net_spin_moment_μB_per_atom": 0.03, "mean_sizes_of_spin_moments_in_atomic_spheres_μB": {"Mo": 0.1, "Ru": 0.08}, "density_g_per_cm3": 4.95, "volume_Å3_per_atom": 18.09, "volume_above_vegards_law_percent": 1.3, "mean_nearest_neighbour_distances_Å": {"Mo–S": 2.41, "Ru–S": 2.37}}, "structure": {"cell": {"a": 3.202, "c": 18.339}, "sites": [[{"Mo": 0.65, "Ru": 0.35}, "3a", 0, 0, 0], ["S", "3a", 0, 0, 0.2509], ["S", "3a", 0, 0, 0.4159]], "relaxed_in": "r²SCAN+rVV10", "starting_structure": "one between the relaxed MoS2 and RuS2, both begun in the structure of MoS2, which is a measured one from the Crystallography Open Database"}, "ground_state": {"method": "r²SCAN+rVV10", "program": "dft", "energy_above_hull_meV_per_atom": 189}, "notes_on_the_results": {"notes": ["By a learned potential, RuS2 would distort in this structure and gain 52 meV per atom. Its energy and volume leave that out, while the alloy's cell was free to distort, so the mixing energy may be too low, and the departure from Vegard's law may be the distortion's.", "Among measured and predicted phases the hull is of MoS2 (P6_3/mmc) and RuS2 (Pa-3), and lies 184 meV per atom below the end members in this structure, from which the mixing energy is taken.", "Neither end member was found to have moments, and the cell was started with parallel spins on Ru. Another cell, which was started without spin, gave a mixing energy of 8.1 meV per atom, at x = 0.35. No other start was tried, so a lower state may exist.", "The structure is the supercell's average, in MoS2's symmetry, and the atoms lie up to 0.34 Å from its sites. A learned potential took the relaxation's first steps, and DFT finished it."]}, "run_times": {"this_property": ["r²SCAN+rVV10 single point (3 atoms, 196 k-points, spin-polarised): 3 s on 4 vCPUs (AMD EPYC).", "r²SCAN+rVV10 relaxation, 2 runs (3 atoms): 4 s (196 k-points, 8 steps) and 4 s (722 k-points, 3 steps) on 4 vCPUs (AMD EPYC).", "r²SCAN+rVV10 single point with band energies, 2 runs (3 atoms, 196 k-points): 3 s (bands at 38 k-points) and 4 s (bands at 151 k-points) on 4 vCPUs (AMD EPYC).", "The learned potential PET-MAD, first guess at the structure, which DFT may not use (3 atoms): 15 s on 4 vCPUs (AMD EPYC).", "r²SCAN+rVV10 single point, 7 runs: from 5 s (3 atoms, 784 k-points, light settings) to 12 s (3 atoms, 784 k-points, spin-polarised, light settings) on 4 vCPUs (Intel Xeon), summing to 65 s.", "r²SCAN+rVV10 single point, 4 runs: from 4 s (6 atoms, 392 k-points, spin-polarised, light settings) to 6.3 min (60 atoms, 100 k-points, spin-polarised) on 16 vCPUs, summing to 8.2 min.", "r²SCAN+rVV10 relaxation, 5 runs: from 6 s (3 atoms, 864 k-points, spin-polarised, 8 steps) to 14 min (60 atoms, 48 k-points, spin-polarised, 6 steps) on 16 vCPUs, summing to 16 min.", "r²SCAN+rVV10 relaxation, 5 runs (3 atoms): from 8 s (256 k-points, spin-polarised, 3 steps) to 18 s (338 k-points, spin-polarised, 7 steps) on 4 vCPUs (Intel Xeon), summing to 60 s.", "r²SCAN+rVV10 single point with band energies (3 atoms, 864 k-points, bands at 396 k-points): 19 s on 4 vCPUs (Intel Xeon).", "r²SCAN+rVV10 single point with band energies, 3 runs (60 atoms, 100 k-points, spin-polarised): from 3.8 min (bands at 30 k-points) to 15 min (bands at 120 k-points) on 16 vCPUs, summing to 28 min.", "The learned potential PET-OMat, relaxations of the shaken end members, with the choice of their supercell (60 atoms): 1.9 min on 4 vCPUs (AMD EPYC).", "icet and the learned potential PET-OMat, search for a special quasirandom structure, and its relaxation to start DFT from (60 atoms): 49 s on 4 vCPUs (AMD EPYC).", "r²SCAN+rVV10 relaxation, unconverged, 2 runs (60 atoms, 48 k-points, 6 steps): 5.7 min and 7.2 min (spin-polarised) on 16 vCPUs.", "HSE06 single point with band energies, 2 runs (60 atoms, 8 k-points, bands at 2 k-points, spin-polarised): 6.6 to 7.3 min each on 32 vCPUs (Intel Xeon).", "PBEsol+U single point, 6 runs (60 atoms, 4 k-points, spin-polarised): 13 to 51 s each on 16 vCPUs, summing to 3.6 min.", "PBEsol+U search for the lowest filling of the orbitals (60 atoms, 4 k-points, spin-polarised, light settings): 8.8 min on 16 vCPUs (Intel Xeon).", "Together these used 29 vCPU-hours.", "Its runs, timed or not, include those on its pure end members."]}}